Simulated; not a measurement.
{"material": "amorphous Ti₀.₆Nb₀.₄O₂.₂ on InGaAs₂", "family": "amorphous insulators on silicon, germanium and other cubic channels", "design": {"channel": "InGaAs2", "host": "Ti", "guest": "Nb", "share": 0.4, "nitrogen": 0}, "what": "one periodic stack of amorphous Ti₀.₆Nb₀.₄O₂.₂ and InGaAs₂(001), with two interfaces", "formula": "Ga24In24Nb18Ti27As40O111", "method": "A stack is periodic, with two abrupt interfaces on InGaAs₂(001), and has no native oxide, interlayer, hydrogen or fixed charge. Both of the channel's faces end in Ga and In. The insulator has just enough extra anions to take the electrons of the faces' cut bonds. The channel is an unstrained, ordered cell of eight atoms, and not a random alloy. The insulator was melted and quenched between the faces by the learned potential PET-MAD, with every mass set to 25 u, under restraints that keep the channel whole, its back bonds free of anions, the anions apart and the film unpolarised. Then r²SCAN relaxed it for up to about eight steps at one k-point, with the channel's inner planes held, and lined up the two sides by the potentials at their atoms. The insulator's edges are medians over 6 cells of the glass alone, which PET-MAD quenched and r²SCAN relaxed. They are from PBE0 with 1/ε∞ of exact exchange, in one snapshot of PET-MAD's zero-point and 300 K vibrations. The channel's edges are HSE06's at r²SCAN's lattice, with the valence edge raised as spin–orbit coupling raises r²SCAN's. The code is our DFT code, but for the channel's lattice and spin–orbit shift and the glass's ε∞, which are VASP's.", "check_against_measurements": {"summary": "This method failed its check, against internal photoemission from one group on 12 channels and photoemission from seven groups on silicon. Between channels, a change in the insulator's conduction edge over the channel's valence edge was 0.68 eV off (root mean square), where 0.5 was allowed and predicting no change gives 0.70. A change of insulator was 0.69 eV off for electrons, against 0.64, and 0.87 for holes, against 0.92. Without silica, both were about twice as far off as predicting no change. Against internal photoemission, the conduction edges of insulators other than silica lay 0.5 eV too low on silicon, on average, and 0.5 eV too high on germanium. Barriers for holes were 0.7 eV too high on average, and Al₂O₃'s and HfO₂'s on silicon 0.9 to 2.3 eV too high. Nine of the alloy channels weren't compared, SiGe among them. The channel's gap, which the barrier for electrons subtracts, is unchecked, as are the density, the permittivity and the bonds.", "properties": {}}, "caveats": ["The potential feels no long-range field, and it sets where the ions near the interface end up, and so the interface's dipole. Melting eight pairs again in r²SCAN moved their mean barriers by up to 0.7 eV, and the standard errors leave that out.", "A stack has a gap if r²SCAN gives it over 0.3 eV at its one k-point. The others are averaged in, and the mean is unsound if they are the majority.", "By our own rule, a cell is partly crystallised if its cations' strongest Bragg peak is over half a perfect crystal's. Glassy ones have 0.15 to 0.4 of it, and some lie between.", "The hybrid's gaps of these glasses can miss those of real films by about 2 eV either way. Silica's is 9.9 eV against a measured 8.9 (Afanas'ev and Stesmans, 2000)."], "this_stack": {"electron_barrier_ev": 1.396, "hole_barrier_ev": 3.085, "r2scan_gap_at_one_k_point_ev": 1.405}, "mean_of_all_stacks": {"electron_barrier_ev": 1.382, "hole_barrier_ev": 3.1, "percent_with_a_gap": 100.0}, "partly_crystallised": false, "strongest_bragg_peak_of_the_cations": 0.247, "mean_atom_of_the_channel_faces": {"bonds_to_insulator_anions": 2.25, "bonds_to_insulator_cations": 0.25, "bonds_along_the_face": 0.0, "share_with_under_four_bonds": 0.062}, "largest_force_left_ev_angstrom": 0.128, "quench_ps": 13.8, "structure_from_learned_potential": {"lattice_angstrom": [[11.782, 0.0, 0.0], [0.0, 11.782, 0.0], [0.0, 0.0, 34.011]], "sites_fractional": [["Ga", 0.9682, 0.9627, 0.4247], ["In", 0.269, 0.3098, 0.4333], ["Ga", 0.9452, 0.4924, 0.4274], ["In", 0.2834, 0.7384, 0.4422], ["Ga", 0.5249, 0.041, 0.4389], ["In", 0.7578, 0.2645, 0.4405], ["Ga", 0.497, 0.4871, 0.4192], ["In", 0.7564, 0.7734, 0.4382], ["As", 0.0961, 0.3771, 0.3897], ["As", 0.3789, 0.1384, 0.3962], ["As", 0.1294, 0.862, 0.3961], ["As", 0.3842, 0.6317, 0.3844], ["As", 0.6218, 0.3567, 0.3842], ["As", 0.8855, 0.1318, 0.3933], ["As", 0.6098, 0.886, 0.3948], ["As", 0.8697, 0.6423, 0.3873], ["Ga", 0.0001, 0.2471, 0.3459], ["In", 0.2524, 0.0024, 0.3503], ["Ga", 0.0049, 0.7487, 0.3471], ["In", 0.2419, 0.4983, 0.3468], ["Ga", 0.4957, 0.2439, 0.3456], ["In", 0.7482, 0.0015, 0.3487], ["Ga", 0.5032, 0.7587, 0.3465], ["In", 0.7466, 0.4995, 0.3459], ["As", 0.1151, 0.125, 0.3031], ["As", 0.385, 0.375, 0.3031], ["As", 0.1151, 0.625, 0.3031], ["As", 0.385, 0.875, 0.3031], ["As", 0.6151, 0.125, 0.3031], ["As", 0.885, 0.375, 0.3031], ["As", 0.6151, 0.625, 0.3031], ["As", 0.885, 0.875, 0.3031], ["Ga", 0.0, 0.0, 0.2598], ["In", 0.25, 0.25, 0.2598], ["Ga", 0.0, 0.5, 0.2598], ["In", 0.25, 0.75, 0.2598], ["Ga", 0.5, 0.0, 0.2598], ["In", 0.75, 0.25, 0.2598], ["Ga", 0.5, 0.5, 0.2598], ["In", 0.75, 0.75, 0.2598], ["As", 0.1151, 0.375, 0.2165], ["As", 0.385, 0.125, 0.2165], ["As", 0.1151, 0.875, 0.2165], ["As", 0.385, 0.625, 0.2165], ["As", 0.6151, 0.375, 0.2165], ["As", 0.885, 0.125, 0.2165], ["As", 0.6151, 0.875, 0.2165], ["As", 0.885, 0.625, 0.2165], ["Ga", 0.0, 0.25, 0.1732], ["In", 0.25, 0.0, 0.1732], ["Ga", 0.0, 0.75, 0.1732], ["In", 0.25, 0.5, 0.1732], ["Ga", 0.5, 0.25, 0.1732], ["In", 0.75, 0.0, 0.1732], ["Ga", 0.5, 0.75, 0.1732], ["In", 0.75, 0.5, 0.1732], ["As", 0.1151, 0.125, 0.1299], ["As", 0.385, 0.375, 0.1299], ["As", 0.1151, 0.625, 0.1299], ["As", 0.385, 0.875, 0.1299], ["As", 0.6151, 0.125, 0.1299], ["As", 0.885, 0.375, 0.1299], ["As", 0.6151, 0.625, 0.1299], ["As", 0.885, 0.875, 0.1299], ["Ga", 0.0063, 0.9953, 0.0889], ["In", 0.2475, 0.2512, 0.087], ["Ga", 0.0015, 0.5026, 0.0866], ["In", 0.2521, 0.746, 0.0855], ["Ga", 0.5052, 0.9987, 0.0867], ["In", 0.7523, 0.2453, 0.0883], ["Ga", 0.4948, 0.5082, 0.0889], ["In", 0.7487, 0.7506, 0.0848], ["As", 0.1155, 0.3765, 0.0422], ["As", 0.3901, 0.1298, 0.0456], ["As", 0.1204, 0.8797, 0.0434], ["As", 0.3791, 0.6159, 0.0407], ["As", 0.6215, 0.3884, 0.0532], ["As", 0.8844, 0.1095, 0.0483], ["As", 0.6122, 0.875, 0.0404], ["As", 0.9014, 0.6372, 0.0429], ["Ga", 0.9712, 0.2566, 0.0098], ["In", 0.267, 0.9961, 0.003], ["Ga", 0.9964, 0.7821, 0.9956], ["In", 0.2608, 0.4707, 0.9925], ["Ga", 0.4942, 0.2794, 0.0121], ["In", 0.7771, 0.9736, 1.0], ["Ga", 0.4743, 0.7617, 0.9989], ["In", 0.7689, 0.5004, 0.0083], ["Ti", 0.6271, 0.4661, 0.5849], ["O", 0.6383, 0.6368, 0.5918], ["O", 0.3717, 0.2912, 0.5819], ["O", 0.1458, 0.944, 0.5215], ["O", 0.5069, 0.207, 0.8251], ["Nb", 0.2933, 0.9196, 0.8554], ["O", 0.365, 0.9933, 0.8976], ["O", 0.2905, 0.6073, 0.7238], ["Nb", 0.1489, 0.1883, 0.8238], ["Ti", 0.4102, 0.3453, 0.8399], ["O", 0.4772, 0.5073, 0.6016], ["Ti", 0.4602, 0.9025, 0.9288], ["O", 0.797, 0.2834, 0.8441], ["Nb", 0.5359, 0.4095, 0.9376], ["Ti", 0.686, 0.523, 0.4795], ["O", 0.7275, 0.22, 0.6647], ["O", 0.0645, 0.5463, 0.5465], ["O", 0.7621, 0.24, 0.5068], ["Nb", 0.1525, 0.5011, 0.5049], ["O", 0.7613, 0.4622, 0.7029], ["O", 0.3002, 0.2558, 0.725], ["O", 0.8711, 0.8474, 0.9784], ["O", 0.9448, 0.081, 0.6482], ["O", 0.0983, 0.6381, 0.7864], ["O", 0.547, 0.8186, 0.7006], ["Ti", 0.3933, 0.6039, 0.5188], ["Ti", 0.5756, 0.6865, 0.8954], ["O", 0.9151, 0.3375, 0.6599], ["O", 0.2822, 0.6074, 0.9537], ["Ti", 0.4715, 0.4631, 0.6615], ["O", 0.5776, 0.8699, 0.8873], ["O", 0.6518, 0.0383, 0.8032], ["O", 0.3741, 0.8741, 0.9774], ["O", 0.0696, 0.3473, 0.8336], ["O", 0.8236, 0.9621, 0.8682], ["O", 0.4136, 0.3865, 0.9773], ["O", 0.949, 0.7837, 0.8391], ["O", 0.307, 0.4698, 0.5348], ["Nb", 0.1328, 0.5643, 0.7356], ["O", 0.1105, 0.7255, 0.7085], ["Nb", 0.5536, 0.4306, 0.7669], ["O", 0.4004, 0.6946, 0.5635], ["O", 0.09, 0.2214, 0.6899], ["O", 0.2677, 0.7577, 0.8218], ["O", 0.7807, 0.4232, 0.6033], ["O", 0.8417, 0.3379, 0.9949], ["O", 0.3196, 0.832, 0.7171], ["Ti", 0.1635, 0.8542, 0.7222], ["Ti", 0.6368, 0.2782, 0.8593], ["Ti", 0.3999, 0.1655, 0.6942], ["O", 0.6339, 0.4808, 0.9703], ["O", 0.8053, 0.1727, 0.5878], ["O", 0.3759, 0.4395, 0.4474], ["Ti", 0.1046, 0.7698, 0.8122], ["O", 0.614, 0.4244, 0.6431], ["Ti", 0.1604, 0.3019, 0.7315], ["O", 0.2384, 0.0464, 0.8305], ["Ti", 0.7219, 0.6823, 0.5437], ["Nb", 0.815, 0.6992, 0.8315], ["O", 0.5281, 0.7516, 0.9465], ["O", 0.4745, 0.6915, 0.7641], ["Ti", 0.5592, 0.1467, 0.7796], ["O", 0.6076, 0.3799, 0.476], ["O", 0.4066, 0.7535, 0.4881], ["O", 0.2779, 0.151, 0.6563], ["O", 0.7267, 0.5144, 0.5385], ["Ti", 0.4216, 0.7468, 0.8114], ["O", 0.4941, 0.6781, 0.8496], ["O", 0.8523, 0.5059, 0.9471], ["O", 0.616, 0.8056, 0.5375], ["O", 0.3109, 0.7905, 0.9002], ["O", 0.5433, 0.0116, 0.9507], ["Ti", 0.6329, 0.1315, 0.9353], ["O", 0.0198, 0.0814, 0.8384], ["O", 0.1655, 0.4015, 0.9427], ["Ti", 0.7627, 0.3698, 0.6582], ["O", 0.5332, 0.5619, 0.5127], ["Nb", 0.1029, 0.0929, 0.6556], ["O", 0.0888, 0.748, 0.9529], ["O", 0.4644, 0.108, 0.7414], ["O", 0.7615, 0.0948, 0.9562], ["O", 0.1507, 0.0297, 0.6059], ["O", 0.7059, 0.3242, 0.914], ["O", 0.623, 0.3242, 0.5576], ["O", 0.7182, 0.6693, 0.88], ["Ti", 0.4911, 0.6689, 0.6054], ["O", 0.8333, 0.6624, 0.7789], ["O", 0.8159, 0.4377, 0.4535], ["O", 0.317, 0.4432, 0.649], ["O", 0.6144, 0.1554, 0.4601], ["O", 0.9669, 0.5623, 0.7251], ["O", 0.8587, 0.6696, 0.567], ["O", 0.2914, 0.2586, 0.8223], ["O", 0.922, 0.3774, 0.5491], ["Ti", 0.7937, 0.2978, 0.5554], ["Ti", 0.4761, 0.8605, 0.5208], ["O", 0.1095, 0.2022, 0.772], ["Ti", 0.7961, 0.1105, 0.6359], ["O", 0.4162, 0.4396, 0.7965], ["O", 0.6425, 0.109, 0.8802], ["O", 0.4307, 0.8966, 0.8243], ["Ti", 0.9238, 0.5228, 0.5725], ["O", 0.6716, 0.5288, 0.7727], ["O", 0.1914, 0.1095, 0.9659], ["O", 0.9832, 0.2357, 0.9549], ["O", 0.7059, 0.9834, 0.6458], ["O", 0.8871, 0.4001, 0.7783], ["Ti", 0.0921, 0.1461, 0.93], ["O", 0.866, 0.5361, 0.8439], ["O", 0.465, 0.035, 0.6675], ["O", 0.6138, 0.581, 0.4382], ["O", 0.1924, 0.3407, 0.4917], ["O", 0.1523, 0.2263, 0.8879], ["Nb", 0.6755, 0.9577, 0.8511], ["O", 0.4982, 0.471, 0.716], ["O", 0.5011, 0.3095, 0.8911], ["O", 0.125, 0.4398, 0.6937], ["O", 0.4496, 0.2841, 0.6654], ["O", 0.1112, 0.8709, 0.7736], ["O", 0.5081, 0.8252, 0.62], ["Ti", 0.0479, 0.397, 0.6488], ["O", 0.2414, 0.6259, 0.4883], ["Nb", 0.1996, 0.6896, 0.9198], ["O", 0.5956, 0.3957, 0.8312], ["O", 0.4332, 0.2467, 0.5048], ["O", 0.1255, 0.9762, 0.6903], ["O", 0.4556, 0.6328, 0.6624], ["Nb", 0.5622, 0.9182, 0.6589], ["O", 0.7534, 0.6719, 0.4888], ["Ti", 0.3133, 0.2996, 0.5293], ["O", 0.7078, 0.8168, 0.8227], ["Nb", 0.91, 0.3883, 0.8353], ["O", 0.1635, 0.4329, 0.7641], ["Ti", 0.986, 0.9606, 0.8666], ["Nb", 0.2298, 0.0135, 0.5554], ["O", 0.9969, 0.5146, 0.6194], ["O", 0.0237, 0.0147, 0.9142], ["O", 0.8717, 0.8946, 0.4557], ["Nb", 0.8548, 0.36, 0.9362], ["O", 0.1424, 0.3034, 0.618], ["O", 0.3741, 0.9411, 0.5541], ["O", 0.9629, 0.3773, 0.8945], ["O", 0.1266, 0.8694, 0.861], ["Nb", 0.8318, 0.5192, 0.7479], ["O", 0.2368, 0.1657, 0.5389], ["O", 0.3016, 0.4145, 0.874], ["Nb", 0.1519, 0.4067, 0.8901], ["O", 0.5685, 0.2443, 0.9664], ["O", 0.6136, 0.2836, 0.7597], ["O", 0.047, 0.5217, 0.4658], ["O", 0.4951, 0.9662, 0.4845], ["Ti", 0.5914, 0.2577, 0.5037], ["Nb", 0.4152, 0.7058, 0.7133], ["O", 0.5151, 0.542, 0.9095], ["O", 0.1341, 0.5758, 0.8866], ["Nb", 0.3008, 0.2979, 0.6287]]}, "structure_after_r2scan": {"lattice_angstrom": [[11.782, 0.0, 0.0], [0.0, 11.782, 0.0], [0.0, 0.0, 34.011]], "sites_fractional": [["Ga", 0.9644, 0.9547, 0.4243], ["In", 0.2897, 0.3216, 0.4353], ["Ga", 0.9524, 0.4823, 0.4254], ["In", 0.2752, 0.7289, 0.4418], ["Ga", 0.5223, 0.026, 0.4371], ["In", 0.7561, 0.2545, 0.4377], ["Ga", 0.5049, 0.5015, 0.4182], ["In", 0.7516, 0.7555, 0.437], ["As", 0.106, 0.3708, 0.3903], ["As", 0.3813, 0.1399, 0.3963], ["As", 0.1284, 0.8587, 0.3961], ["As", 0.3822, 0.6329, 0.3829], ["As", 0.6185, 0.3572, 0.3842], ["As", 0.8896, 0.1276, 0.3926], ["As", 0.611, 0.8782, 0.3932], ["As", 0.8751, 0.6356, 0.3869], ["Ga", 0.0018, 0.2469, 0.3456], ["In", 0.2512, 0.0033, 0.3508], ["Ga", 0.0044, 0.7482, 0.3468], ["In", 0.2418, 0.4967, 0.346], ["Ga", 0.4952, 0.2432, 0.3451], ["In", 0.7483, 0.0004, 0.3488], ["Ga", 0.504, 0.7582, 0.3453], ["In", 0.7466, 0.4984, 0.346], ["As", 0.1151, 0.125, 0.3031], ["As", 0.385, 0.375, 0.3031], ["As", 0.1151, 0.625, 0.3031], ["As", 0.385, 0.875, 0.3031], ["As", 0.6151, 0.125, 0.3031], ["As", 0.885, 0.375, 0.3031], ["As", 0.6151, 0.625, 0.3031], ["As", 0.885, 0.875, 0.3031], ["Ga", 0.0, 0.0, 0.2598], ["In", 0.25, 0.25, 0.2598], ["Ga", 0.0, 0.5, 0.2598], ["In", 0.25, 0.75, 0.2598], ["Ga", 0.5, 0.0, 0.2598], ["In", 0.75, 0.25, 0.2598], ["Ga", 0.5, 0.5, 0.2598], ["In", 0.75, 0.75, 0.2598], ["As", 0.1151, 0.375, 0.2165], ["As", 0.385, 0.125, 0.2165], ["As", 0.1151, 0.875, 0.2165], ["As", 0.385, 0.625, 0.2165], ["As", 0.6151, 0.375, 0.2165], ["As", 0.885, 0.125, 0.2165], ["As", 0.6151, 0.875, 0.2165], ["As", 0.885, 0.625, 0.2165], ["Ga", 0.0, 0.25, 0.1732], ["In", 0.25, 0.0, 0.1732], ["Ga", 0.0, 0.75, 0.1732], ["In", 0.25, 0.5, 0.1732], ["Ga", 0.5, 0.25, 0.1732], ["In", 0.75, 0.0, 0.1732], ["Ga", 0.5, 0.75, 0.1732], ["In", 0.75, 0.5, 0.1732], ["As", 0.1151, 0.125, 0.1299], ["As", 0.385, 0.375, 0.1299], ["As", 0.1151, 0.625, 0.1299], ["As", 0.385, 0.875, 0.1299], ["As", 0.6151, 0.125, 0.1299], ["As", 0.885, 0.375, 0.1299], ["As", 0.6151, 0.625, 0.1299], ["As", 0.885, 0.875, 0.1299], ["Ga", 0.006, 0.9955, 0.0879], ["In", 0.2476, 0.2506, 0.0861], ["Ga", 0.0024, 0.5014, 0.0858], ["In", 0.2533, 0.7445, 0.0846], ["Ga", 0.505, 0.9976, 0.0858], ["In", 0.7526, 0.2445, 0.088], ["Ga", 0.4957, 0.5066, 0.0881], ["In", 0.7487, 0.7501, 0.0842], ["As", 0.1137, 0.374, 0.04], ["As", 0.3896, 0.1276, 0.0436], ["As", 0.1193, 0.8772, 0.0421], ["As", 0.3795, 0.6131, 0.0386], ["As", 0.6195, 0.3839, 0.0514], ["As", 0.8822, 0.1081, 0.0464], ["As", 0.6096, 0.8717, 0.0382], ["As", 0.902, 0.6359, 0.0414], ["Ga", 0.9693, 0.2536, 0.007], ["In", 0.2657, 0.9934, 0.0009], ["Ga", 0.9948, 0.7797, 0.9937], ["In", 0.2637, 0.4656, 0.9904], ["Ga", 0.4948, 0.2756, 0.009], ["In", 0.7766, 0.9689, 0.9984], ["Ga", 0.4708, 0.7588, 0.9953], ["In", 0.7665, 0.4974, 0.008], ["Ti", 0.6213, 0.448, 0.5826], ["O", 0.6312, 0.6146, 0.5883], ["O", 0.3593, 0.2624, 0.5786], ["O", 0.1376, 0.9204, 0.5146], ["O", 0.4929, 0.1944, 0.8227], ["Nb", 0.2878, 0.911, 0.8504], ["O", 0.3605, 0.9871, 0.8917], ["O", 0.2733, 0.5854, 0.7163], ["Nb", 0.145, 0.1815, 0.8208], ["Ti", 0.4073, 0.338, 0.8366], ["O", 0.4683, 0.4861, 0.5968], ["Ti", 0.4513, 0.8969, 0.9247], ["O", 0.7928, 0.2807, 0.8428], ["Nb", 0.5414, 0.4061, 0.935], ["Ti", 0.6985, 0.5083, 0.4789], ["O", 0.7113, 0.1924, 0.6613], ["O", 0.055, 0.5292, 0.5466], ["O", 0.7571, 0.2264, 0.5041], ["Nb", 0.15, 0.4962, 0.5055], ["O", 0.7514, 0.4308, 0.7011], ["O", 0.2925, 0.2459, 0.7193], ["O", 0.8715, 0.8455, 0.9749], ["O", 0.9375, 0.0614, 0.6423], ["O", 0.0877, 0.6271, 0.7806], ["O", 0.5393, 0.7868, 0.6941], ["Ti", 0.4039, 0.5693, 0.5075], ["Ti", 0.5706, 0.6807, 0.8916], ["O", 0.9008, 0.3052, 0.656], ["O", 0.2823, 0.6013, 0.9504], ["Ti", 0.4571, 0.447, 0.6551], ["O", 0.571, 0.8673, 0.8824], ["O", 0.6424, 0.0342, 0.7995], ["O", 0.368, 0.8686, 0.9733], ["O", 0.0646, 0.3409, 0.8298], ["O", 0.8181, 0.9573, 0.8633], ["O", 0.4168, 0.3818, 0.9739], ["O", 0.9429, 0.7777, 0.8324], ["O", 0.3079, 0.4552, 0.5316], ["Nb", 0.1165, 0.5485, 0.7309], ["O", 0.098, 0.7088, 0.7019], ["Nb", 0.5355, 0.4221, 0.7609], ["O", 0.4054, 0.6727, 0.5535], ["O", 0.0847, 0.1995, 0.6857], ["O", 0.2587, 0.7436, 0.8185], ["O", 0.7708, 0.3974, 0.6014], ["O", 0.8406, 0.3375, 0.9917], ["O", 0.3112, 0.8048, 0.7094], ["Ti", 0.1564, 0.8352, 0.7152], ["Ti", 0.6328, 0.2714, 0.8572], ["Ti", 0.3949, 0.1454, 0.6917], ["O", 0.6363, 0.4815, 0.9673], ["O", 0.7881, 0.1461, 0.5843], ["O", 0.3896, 0.4664, 0.4546], ["Ti", 0.098, 0.76, 0.8068], ["O", 0.6042, 0.4076, 0.6398], ["Ti", 0.1516, 0.2859, 0.7271], ["O", 0.2334, 0.0384, 0.8257], ["Ti", 0.7235, 0.6655, 0.5428], ["Nb", 0.8084, 0.6935, 0.8268], ["O", 0.5216, 0.7477, 0.9419], ["O", 0.459, 0.6705, 0.7599], ["Ti", 0.5399, 0.136, 0.7769], ["O", 0.6137, 0.3681, 0.4712], ["O", 0.4206, 0.7217, 0.4801], ["O", 0.2758, 0.1238, 0.6544], ["O", 0.7433, 0.495, 0.5375], ["Ti", 0.4113, 0.7324, 0.8069], ["O", 0.4874, 0.6716, 0.8459], ["O", 0.8557, 0.506, 0.944], ["O", 0.616, 0.7867, 0.5343], ["O", 0.3027, 0.7858, 0.8961], ["O", 0.5332, 0.0063, 0.9475], ["Ti", 0.6269, 0.1218, 0.9327], ["O", 0.0137, 0.0754, 0.8346], ["O", 0.1705, 0.3914, 0.9403], ["Ti", 0.7492, 0.3419, 0.6559], ["O", 0.5515, 0.541, 0.512], ["Nb", 0.0954, 0.0746, 0.6488], ["O", 0.0877, 0.743, 0.9509], ["O", 0.442, 0.0865, 0.741], ["O", 0.7561, 0.0826, 0.9522], ["O", 0.1483, 0.0187, 0.5989], ["O", 0.701, 0.3303, 0.9105], ["O", 0.6154, 0.3109, 0.5531], ["O", 0.7126, 0.6647, 0.8753], ["Ti", 0.4805, 0.652, 0.5982], ["O", 0.8193, 0.6492, 0.7751], ["O", 0.8225, 0.4253, 0.4514], ["O", 0.3032, 0.4194, 0.6433], ["O", 0.6095, 0.1431, 0.4575], ["O", 0.9508, 0.5478, 0.7203], ["O", 0.8553, 0.6541, 0.5686], ["O", 0.285, 0.2528, 0.8182], ["O", 0.9187, 0.3506, 0.549], ["Ti", 0.7871, 0.2767, 0.5538], ["Ti", 0.4744, 0.8308, 0.5164], ["O", 0.1035, 0.1913, 0.7688], ["Ti", 0.7853, 0.0852, 0.6324], ["O", 0.4059, 0.4354, 0.7931], ["O", 0.6379, 0.1076, 0.8768], ["O", 0.4206, 0.884, 0.8175], ["Ti", 0.9124, 0.5006, 0.5703], ["O", 0.6582, 0.5142, 0.7673], ["O", 0.188, 0.1006, 0.9614], ["O", 0.9805, 0.232, 0.952], ["O", 0.7007, 0.9538, 0.6412], ["O", 0.8785, 0.3893, 0.776], ["Ti", 0.087, 0.1399, 0.9268], ["O", 0.8672, 0.5326, 0.8406], ["O", 0.4685, 0.0164, 0.6662], ["O", 0.6296, 0.5809, 0.4379], ["O", 0.1906, 0.3346, 0.489], ["O", 0.1465, 0.2197, 0.8842], ["Nb", 0.6699, 0.953, 0.8469], ["O", 0.4817, 0.4742, 0.7103], ["O", 0.4991, 0.3069, 0.8873], ["O", 0.107, 0.4193, 0.6895], ["O", 0.4406, 0.2659, 0.6615], ["O", 0.1096, 0.857, 0.7672], ["O", 0.497, 0.8079, 0.6141], ["Ti", 0.0344, 0.365, 0.6456], ["O", 0.2341, 0.6237, 0.4897], ["Nb", 0.1959, 0.6829, 0.9178], ["O", 0.5854, 0.3776, 0.8239], ["O", 0.4258, 0.2483, 0.4974], ["O", 0.119, 0.9535, 0.6817], ["O", 0.437, 0.6143, 0.6545], ["Nb", 0.5557, 0.8928, 0.6548], ["O", 0.7662, 0.656, 0.4889], ["Ti", 0.3056, 0.2807, 0.5259], ["O", 0.7036, 0.8139, 0.8182], ["Nb", 0.9077, 0.3837, 0.8332], ["O", 0.1535, 0.4192, 0.7592], ["Ti", 0.9816, 0.9552, 0.8629], ["Nb", 0.2237, 0.9901, 0.5479], ["O", 0.9839, 0.4839, 0.6176], ["O", 0.0183, 0.0085, 0.9104], ["O", 0.8599, 0.8867, 0.4516], ["Nb", 0.8528, 0.361, 0.9338], ["O", 0.1319, 0.2673, 0.6153], ["O", 0.3633, 0.9116, 0.547], ["O", 0.9629, 0.3735, 0.8921], ["O", 0.12, 0.865, 0.8547], ["Nb", 0.8186, 0.5022, 0.7447], ["O", 0.2393, 0.139, 0.528], ["O", 0.2974, 0.4073, 0.8698], ["Nb", 0.1495, 0.3999, 0.8884], ["O", 0.5717, 0.2393, 0.9635], ["O", 0.5821, 0.2716, 0.7518], ["O", 0.0489, 0.5146, 0.4653], ["O", 0.4919, 0.9414, 0.4809], ["Ti", 0.5882, 0.2479, 0.4995], ["Nb", 0.404, 0.6759, 0.7078], ["O", 0.5163, 0.5351, 0.9052], ["O", 0.1298, 0.5675, 0.8854], ["Nb", 0.2916, 0.2702, 0.6262]]}, "definitions": "The barrier for holes is the channel's valence edge less the insulator's, and that for electrons is the insulator's conduction edge less the channel's. By our own rule, the glass's valence edge passes over one filled level for every 20 anions, which in oxides usually puts it 0.2 to 0.7 eV under the highest, and with nitrogen can put it further. Its conduction edge passes over up to as many empty levels that are spread over fewer than ten atoms.", "run_times": ["r²SCAN and HSE06 on the channel's crystal in our DFT code (8 atoms): 279 s on 16 vCPUs (AMD EPYC).", "melt, quench and vibrations of the glass with PET-MAD, 6 runs (96 atoms): 1,550 to 1,651 s each on 4 vCPUs (AMD EPYC).", "r²SCAN relaxation of the glass in our DFT code, 6 runs (96 atoms): 234 to 542 s each on 16 vCPUs (AMD EPYC).", "levels of the glass in our DFT code, once with HSE06 and twice with dielectric-dependent PBE0, 6 runs (96 atoms): 279 to 1,022 s each on 16 vCPUs (AMD EPYC, Intel Xeon).", "melt and quench of the insulator on the channel with PET-MAD, 10 runs (244 atoms): 596 to 1,836 s each on 16 vCPUs (AMD EPYC, Intel Xeon).", "r²SCAN relaxation of the stack in our DFT code, 10 runs (244 atoms): 278 to 617 s each on 16 vCPUs (AMD EPYC, Intel Xeon)."]}